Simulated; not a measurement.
{"formula": "Li4Pa3S8", "space_group": "C2", "property": "magnetic ground state among collinear orders", "method": {"name": "r²SCAN", "program": "dft", "known_error": "On compounds of Ce, Yb and the actinides in our tests, it told rightly whether a magnet has a net moment or is an antiferromagnet in 29 of 41, and gave moments to 30 of 43 that have no magnetic order. Its competing phases and elements may have used any of our builds. Put on one zero, their energies agreed within 0.13 meV per atom in nine of ten, but about one magnetic run in fifty ended in another state."}, "notes": ["The moments are spins alone, and a site's is that within a sphere whose radius is about 0.4 of its atom's shortest bond.", "A label such as Pa1 counts that element's sites, in the structure's order.", "Few compounds of Pa have been made, so a missing competing phase is likelier than usual.", "A partly filled 5f shell has several states in r²SCAN, and a calculation can end in one that is up to 0.1 eV per atom above the lowest, with another gap and another ranking of the magnetic orders. An order of the 5f electrons can distort a crystal far more here than it really does: in our tests it strained a cubic one by 3.5%.", "The moments on protactinium are the spins alone, without the orbital moment, which opposes the spin and is usually as large or larger. The real moments on protactinium, and their order, may be quite different, or they may vanish.", "The fillings of the 5f orbitals in these states weren't compared, so some of the difference between them may not be a coupling of the spins.", "r²SCAN puts the filled 5f levels of protactinium too high and the empty ones too low, so the real gap may be much wider than r²SCAN's."], "caution": "Some of these results are doubtful; see the notes after them.", "values": {"magnetic_order": "antiferromagnetic", "kind_of_order_is_decided_in_this_method": true, "net_moment_μB_per_formula_unit": 0.0, "site_moments_μB": {"Pa1": [0.9, -0.9], "Pa2": [0.9, -0.9]}, "list_of_orders": [{"order": "spins opposed in 2/3 of the Pa–Pa pairs at 3.96 Å, 2/3 at 6.87 Å and 1/3 at 6.90 Å", "energy_meV_per_magnetic_atom": -12.1}, {"order": "the ground state's order (spins opposed in 2/3 of the Pa–Pa pairs at 3.96 Å, 1/3 at 6.87 Å and 1/3 at 6.90 Å)", "energy_meV_per_magnetic_atom": -12.0}, {"order": "spins opposed in 2/3 of the Pa–Pa pairs at 3.96 Å, 2/3 at 6.87 Å and 2/3 at 6.90 Å", "energy_meV_per_magnetic_atom": -11.9}, {"order": "spins opposed in 2/3 of the Pa–Pa pairs at 3.96 Å, 1/3 at 6.87 Å and 2/3 at 6.90 Å", "energy_meV_per_magnetic_atom": -11.8}, {"order": "parallel spins", "energy_meV_per_magnetic_atom": 0}]}, "structure": {"cell": {"a": 13.711, "b": 8.069, "c": 8, "beta": 125.26}, "sites": [["Li", "2a", 0, 0, 0], ["Li", "2b", 0, 0.4713, 0.5], ["Li", "4c", 0.136, 0.9331, 0.8711], ["Pa", "2a", 0, 0.4519, 0], ["Pa", "4c", 0.2493, 0.2016, 0.5007], ["S", "4c", 0.0055, 0.2069, 0.2418], ["S", "4c", 0.0074, 0.6892, 0.2505], ["S", "4c", 0.2434, 0.9532, 0.262], ["S", "4c", 0.2458, 0.4508, 0.2605]], "relaxed_in": "r²SCAN", "starting_structure": "a calculated one from the Alexandria database"}, "ground_state": {"method": "r²SCAN", "program": "dft", "energy_above_hull_meV_per_atom": 60}, "notes_on_the_results": {"notes": ["By their coarse meshes of k-points, the list's energies can be several meV off.", "The crystal's relaxation began in space group R-3m with 15 atoms in the primitive cell, and didn't keep that symmetry.", "Spins are opposed in half of the Pa1–Pa2 pairs at 4.00 Å and in all of the Pa2–Pa2 pairs at 4.03 Å. The spins form (010) layers 2.0 Å apart, two up and two down.", "This is the lowest state found from seven collinear starts. The list's distances and energies, per Pa, are from rougher runs with fewer k-points, on the structure relaxed from parallel spins. With the two compared states relaxed and with the full k-points, this state lies 25 meV per Pa below parallel spins. The order that is lowest in the list has no final run to set against this one, so the pattern of the opposed spins is in doubt. The list leaves out further states, from +0.3 up. In the list, the state at 0 is a metal.", "This order ends lower than in the list, after a relaxation that strains the crystal by up to 1.8% and shifts atoms by up to 0.37 Å.", "Its bands and formation energy have no values with spin–orbit coupling, since the further runs for that didn't find the crystal's gap again, even without the coupling.", "The sizes of their spin moments in μB with the coupling, and in brackets without it, are: Pa 0.81 (0.79 to 0.90)."]}}